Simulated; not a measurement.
{"formula": "PbMoO4", "space_group": "I4_1/a", "property": "the bulk modulus, at the volume where the RPA's energy is least", "method": {"name": "the RPA on the bulk modulus, starting from the crystal as relaxed in r²SCAN", "program": "VASP 6.6.1; our DFT code", "by_quantity": ["bulk modulus: RPA"], "in_general": "Exact exchange plus correlation in the random-phase approximation (RPA), on r²SCAN's orbitals, at five volumes, without vibrations. The ground state's own method gives the curve's shape. Against measurements listed by Goldzak et al. (2022) and Levämäki et al. (2014), it missed on average by 2% for seven simple insulators, 4% for ten nonmagnetic transition metals and 7% for five soft metals. r²SCAN missed by 3, 8 and 6%. VASP gives the exchange and correlation energies, or our DFT code for a soft metal, and in a check the other repeats them. Our own scripts choose the cells, combine and extrapolate the runs, and fit the curve.", "caveats": ["The error is judged from the energies' scatter and their changes with the settings, and from the error of the volume, on which a modulus depends steeply. It leaves out the RPA's own error."]}, "notes": ["VASP calculated the energy by the RPA, with exact exchange, on r²SCAN's orbitals, at 12.25, 13.54, 14.96, 16.53 and 18.27 Å³ per atom. The cell's shape changes as it does under a slight pressure in r²SCAN. At each volume, r²SCAN relaxed the atoms.", "The error is judged from the energies' scatter and their changes with the settings, and from the error of the volume, on which a modulus depends steeply. It leaves out the RPA's own error. The calculations went as far as 27 k-points."], "values": {"bulk_modulus_by_the_RPA_in_GPa": 73}, "structure": {"origin_choice": 2, "cell": {"a": 5.455, "c": 12.067}, "sites": [["Pb", "4a", 0, 0.25, 0.125], ["Mo", "4b", 0, 0.25, 0.625], ["O", "16f", 0.1385, 0.0165, 0.7063]], "relaxed_in": "r²SCAN", "starting_structure": "a measured one from the Crystallography Open Database"}, "notes_on_the_results": {"notes": ["Bulk modulus by the RPA: 73 ± 6 GPa, at zero pressure and without vibrations. That is at 14.99 Å³ per atom, where its energy is least.", "From the same cells r²SCAN gives 75 GPa, at its own 14.96 Å³ per atom. The two methods' own moduli differ by no more than the error, so this doesn't settle which is the larger.", "At those volumes the RPA's energy lies 162, 36, 0, 29 and 109 meV per atom above the lowest of them, and r²SCAN's figures are 163, 38, 0, 32 and 115.", "r²SCAN's curve is scaled and tilted to fit the RPA's energies, which scatter about it by 1.5 meV per atom. The symmetry is kept, so nothing here tests whether the crystal is stable."], "on_the_method": {"uncertainty_of_the_calculation": {"bulk modulus": "5.7 GPa"}}}, "run_times": {"this_calculation": ["Our DFT code, r²SCAN relaxation in a fixed cell, 7 runs (12 atoms, 200 k-points): from 11 s (5 steps) to 66 s (4 steps) on 16 vCPUs, summing to 3.7 min."]}}